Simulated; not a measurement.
{"formula": "Ca2BiIrO6", "space_group": "P2_1/c", "property": "plasma frequency and Fermi velocity", "method": {"name": "r²SCAN", "program": "The DFT code and BoltzTraP2 26.3.1", "known_error": "In our tests on 28 metals, its plasma frequencies missed the measured ones by 13% in the median and were mostly too high, most of all in the magnets Fe and FeSn, at 1.7 and 2.6 times the measured."}, "notes": ["BoltzTraP2 interpolated the bands from 388 irreducible k-points. The sums over the Fermi surface are at 300 K, without spin–orbit coupling. The plasma frequency is Drude's, unscreened. All electrons are taken to have one mean free path λ, which isn't calculated. Correlations that make electrons heavier are left out.", "These are the figures of the magnetic order that is given, and can change much with that order.", "The remaining notes are on the crystal's structure and ground state.", "Without a U, r²SCAN can turn an insulating oxide or halide with moments into a metal.", "The magnetic orders were compared without spin–orbit coupling, which is strong on Ir, and can change which is lowest.", "r²SCAN can give a metal moments that are too large, or that the real one lacks, and can choose the wrong order."], "structure": {"cell": {"a": 5.566, "b": 5.902, "c": 9.721, "beta": 124.22}, "sites": [["Ca", "4e", 0.2705, 0.0628, 0.7479], ["Bi", "2a", 0, 0, 0], ["Ir", "2d", 0.5, 0, 0.5], ["O", "4e", 0.1507, 0.0585, 0.276], ["O", "4e", 0.2714, 0.6793, 0.0586], ["O", "4e", 0.4042, 0.218, 0.0753]], "relaxed_in": "r²SCAN", "starting_structure": "a calculated one from the Alexandria database"}, "values": {"plasma_frequency_eV": 1.54, "rms_fermi_velocity_1e5_m_per_s": 2.0, "resistivity_times_mean_free_path_1e-16_ohm_m2": 44.2, "lowest_plasma_frequency_eV": 1.38, "highest_plasma_frequency_eV": 1.73, "resistivity_times_mean_free_path_along_best_axis_1e-16_ohm_m2": 35.8, "resistivity_times_mean_free_path_along_worst_axis_1e-16_ohm_m2": 52.5}, "ground_state": {"method": "r²SCAN", "program": "dft", "energy_above_hull_meV_per_atom": 75, "magnetic_order": "antiferromagnetic"}, "notes_on_the_results": {"notes": ["The plasma frequency is 1.73 eV along b, 1.47 normal to the ab plane and 1.38 along a, with a root mean square of 1.54. On their own k-mesh, these sums have 0.30 states per eV and atom at the Fermi level.", "The resistivity times λ is 35.8 × 10⁻¹⁶ Ω m² along b, 47.8 at 5° from the normal to the ab plane and 52.5 at 5° from a, with a harmonic mean of 44.2."]}, "run_times": {"this_property": ["r²SCAN single point with band energies, 3 runs (20 atoms, 350 k-points, spin-polarised): from 85 s (bands at 148 k-points) to 98 s (bands at 388 k-points) on 16 vCPUs (AMD EPYC), summing to 4.6 min.", "BoltzTraP2, band interpolation and Boltzmann transport, 2 runs (20 atoms, 8 bands): 3 s (148 irreducible k-points) and 3 s (388 irreducible k-points) on 4 vCPUs (AMD EPYC).", "Together these used 74 vCPU-minutes."]}}